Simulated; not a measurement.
{"title": "A matched pair for the selective deposition of W: WCl₅, with no inhibitor, on W(110) and on SiO₂", "precursor": "WCl₅ [tungsten pentachloride]", "co-reactant": "H₂ [hydrogen]", "series": ["Selective deposition: WCl₅ [tungsten pentachloride], with no inhibitor, on two surfaces. The first is each member in turn, and the second is amorphous SiO₂ with 4.1 OH per nm²", "Selective deposition: each precursor, with no inhibitor, on two surfaces. The first is bare W(110), and the second is amorphous SiO₂ with 4.1 OH per nm²", "Selective deposition: WCl₅ [tungsten pentachloride], with no inhibitor, on two surfaces. The first is bare W(110), and the second is each member in turn"], "method": "Plane-wave PAW DFT, on periodic slabs. Learned potentials quenched any glass and proposed the poses and paths, and r²SCAN+rVV10 refined the lowest, so it gives the structures, bond lengths and charges. The other functionals' energies are single points on those structures, with hybrids only where the slab has a gap. A lower pose or path may exist, and only a few sorts of first reaction were searched.", "known_errors": "Such calculations failed our test of whether they predict a measured selectivity. A kinetic rule, which we fixed beforehand, turned their energies into a call of growth on one surface, on the other, or with no selectivity. It was right for 22 of 50 published cases (44%), where always saying “no selectivity” is right for 25. Of the 25 selective cases it got 6 and had 3 backwards, and it called 9 of the other 25 selective. Where all the functionals agreed it was right for 19 of 38. On 24 further cases it got 11, as does that same guess. This tests the slabs, the energies and that rule together, and says nothing of any one energy's accuracy. The simpler comparisons of rates that are given here weren't tested themselves, and neither they nor the methods' agreement should be read as a forecast of whether or where a film grows. Each surface is one small, ideal patch, which is taken to stay as it is. A rate is that of the most reactive site that was found, however scarce, so a face with few such sites can seem as reactive as one with many. Steps, grain boundaries, dirt, later reactions, the precursor's decomposition in the gas and the growth of nuclei are left out, so a ratio of first steps' rates isn't a film's selectivity. This method's transition states missed our check against measurements: r²SCAN+rVV10 put 18 of 19, mostly of small molecules on silicon and metals, lower against the gas than experiments do, and was off by 0.38 eV on average (76% of their mean size, or 3.7 decades in a rate at 250 °C), and rev-vdW-DF2 by 0.30 eV (59%). A second check judged r²SCAN+rVV10's mean errors by pass marks that we fixed beforehand. Its measurements are mostly of small molecules, and its desorptions mostly of weakly bound ones, near 200 K. The 55 free-energy barriers to desorption from metals were 22% off, mostly too high, which passes, but is no better than guessing one value for all (rev-vdW-DF2 was 30% off, mostly too low, and misses). Without Au and Ag r²SCAN+rVV10's error is 32%, which would miss. The 31 on bare oxides and graphite were 18% off, which passes (rev-vdW-DF2 was 29% off, and misses). The 20 prefactors of desorption were 1.5 decades off, mostly too high, which only just passes, but is no better than guessing one value for all. The 16 free-energy barriers to a first reaction on metals were 26% off, mostly too low, which misses (rev-vdW-DF2 was 26% off, mostly too low, and misses). The 14 free-energy barriers to a layer's decomposition on metals were 51% off, mostly too high, which misses, and is no better than guessing one value for all (rev-vdW-DF2 was 50% off, and misses). The worst was four times too high, in a perfect layer that left its fragments no free site, and 3 more layers gave no value. The 10 chances that a precursor reacts at a collision were 4.2 decades off, too high in 8, which misses, and is no better than guessing one value for all (rev-vdW-DF2 was 4.0 decades off, too high in 8, and misses). About half of those references are our estimates from the dose that saturates a face, whereas the calculation is for its best site. The 12 chances that H₂ or CH₄ reacts at a collision with a metal were 1.6 decades off, too high in 12, which passes (rev-vdW-DF2 was 1.0 decades off, too high in 10, and passes). The 43 full layers' densities were 27% off, which misses. On metals the outcome was right for 42 of 43 molecules that react on heating, and 18 of 27 that leave whole, which misses. Another 5 of its slowest cases hadn't ended. No rate was checked for a precursor of Mo, Ru or Hf, on a native oxide, or for any precursor on a layer. The SiO₂ slab isn't in its lowest form. The values here count from the slab as it was prepared, unless they say otherwise.", "definitions": "Energies are electronic ones, in eV, with no zero-point term. A binding energy, a top and a reaction energy count from the surface and the molecule apart, and are negative where they lie lower. A reaction's top is its highest saddle, or what stands in for one, and its products may lie higher still. Its barrier is that top above the whole molecule's bound state, as it's given. No barrier was searched between that state and the gas or a path's start, so the desorption barrier is taken as the binding's size. A reaction's values are those of the site where its path was followed, and its product may lie lower at another. A table of the fastest reaction's rates takes each method's own fastest at each temperature. A star marks what is bound to the surface, and ·H a molecule or ligand that has taken up a hydrogen.", "rates": {"about": "Rates are by transition-state theory, from each named method's energies on r²SCAN+rVV10's structures, with a value for each temperature. The spread is the range of the methods' logarithms. rev-vdW-DF2 and optB88-vdW are close kin, so their agreement shows little. Gases are ideal, with their translation, rigid rotation, symmetry number and spin. Calculated vibrations are r²SCAN+rVV10's harmonic ones, of the whole molecule and of the surface's light atoms that it engages. A small imaginary one counts as real, and any under 50 cm⁻¹ is raised to that. Estimated vibrations come from a rule of ours, which turns a gas's rigid motions into soft vibrations and is fitted to calculated ones, so their prefactors are only typical ones. On 919 calculated states, most of them outside that fit, it misses the free energy's thermal part by 12% on average (about 13-fold in a rate at 280 °C), and by far more with bulky ligands, so it's shifted to match a like calculated state where there is one. Every site is taken to cover 0.2 nm², to match the calculated one, to ignore its neighbours and to trap each molecule that strikes it while it's empty. Desorption follows from that by detailed balance. “At once” marks a constant over kT/h, about 10¹³ s⁻¹, where this theory fails and no spread is given. A reaction's rate is how fast an unreacted site is converted for good, if that were its only reaction. A product can fall back until its by-product leaves, or until a further step uses it up, which is assumed to take a second. Only the time that a site spends unreacted is counted, so a rate can exceed that step's. A reaction with no barrier, whose product lies below the bound molecule, is taken straight from the gas, with no wait as that molecule, so its rate is an upper limit. An H atom that splits off an arriving molecule on a metal is assumed not to return. The rate includes the wait for a molecule, so it can't exceed the collisions, and methods that all reach that limit may still differ on the barrier. Tunnelling, other conformers and a weakly bound molecule's free gliding are left out, so the spread isn't the whole error. These are single steps on an ideal face, and not rates of growth.", "celsius": [250, 400, 550], "pressures_Pa": {"precursor": 10, "co-reactant": 100}}, "surfaces": {"W(110)": {"is": "bare W(110)", "work_function_eV": {"r²SCAN+rVV10": 4.99}}, "SiO₂": {"is": "amorphous SiO₂ with 4.1 OH per nm²", "note": "This is one patch of 1.5 nm² of one glass, whose sites differ from each other and from other patches'. It has strained small rings, and hollows about 5 Å deep.", "slab's_band_edges_from_the_vacuum_eV": {"r²SCAN+rVV10": {"highest_filled": -8.15, "lowest_empty": -1.93}, "HSE06-D3(BJ)": {"highest_filled": -9.09, "lowest_empty": -1.75}}}}, "precursor_on_the_clean_surfaces": {"W(110)": {"cell": "1.13 nm², 64 atoms before the gas, 3×3 k-points and 510 eV", "doubts": ["Some of these results are doubtful; see the notes after them."], "whole_molecule": {"held_by": "4 bonds between its W and the face's W and 6 bonds between its Cl and the face's W", "shortest_distances_Å": {"its W to the face's W": 2.71, "its Cl to the face's W": 2.43}, "its_most_stretched_bond": "W–Cl, by 15%", "bader_charge_of_the_bound_molecule_e": -1.65, "binding_energy_eV": {"r²SCAN+rVV10": -6.14, "rev-vdW-DF2": -5.65, "optB88-vdW": -5.49, "spread": "0.65 eV (11%)"}, "vibrations": "calculated", "desorption": {"log10_prefactor_per_second_at_400_C": 18.1, "log10_rate_constant_per_second": {"r²SCAN+rVV10": [-39.7, -26.8, -18.6], "rev-vdW-DF2": [-35.1, -23.2, -15.7], "optB88-vdW": [-33.5, -22.0, -14.7], "spread": [6.2, 4.8, 3.9]}}}, "fastest_reaction_by_r²SCAN+rVV10_at_400_C": {"equation": "WCl₅ → WCl₄* + Cl*", "doubts": ["Some of these results are doubtful; see the notes after them."], "sort": "scission of its W–Cl bond", "bader_charge_of_the_gas's_atoms_at_its_end_e": -1.9, "vibrations": "calculated", "notes_on_the_results": {"doubts": ["No barrier was found on the path to its product, so its rate is an upper limit."]}}, "log10_rate_of_the_fastest_reaction_per_site_per_second": {"r²SCAN+rVV10": [4.1, 4.0, 4.0], "rev-vdW-DF2": [4.1, 4.0, 4.0], "optB88-vdW": [4.1, 4.0, 4.0], "spread": [0.0, 0.0, 0.0]}, "notes_on_the_results": {"doubts": ["The search for poses also met a reacted state (WCl₅ → WCl₃* + Cl* + Cl*) at about -7.0 eV in r²SCAN+rVV10, below the bound molecule and every product on the surface that is given. No path to it is given, so the molecule may be held more firmly than these values and rates suggest."]}}, "SiO₂": {"cell": "1.45 nm², 101 atoms before the gas, 1×1 k-points and 540 eV", "whole_molecule": {"held_by": "1 bond between its W and the face's O and 3 hydrogen bonds between its Cl and the face's H", "shortest_distances_Å": {"its W to the face's O": 2.2, "its Cl to the face's H": 2.15}, "its_most_stretched_bond": "W–Cl, by 5%", "bader_charge_of_the_bound_molecule_e": -0.04, "binding_energy_eV": {"r²SCAN+rVV10": -1.17, "rev-vdW-DF2": -0.98, "optB88-vdW": -1.15, "HSE06-D3(BJ)": -1.2, "spread": "0.22 eV (19%)"}, "vibrations": "calculated", "desorption": {"log10_prefactor_per_second_at_400_C": 17.8, "log10_rate_constant_per_second": {"r²SCAN+rVV10": [7.5, 9.8, 11.3], "rev-vdW-DF2": [9.3, 11.2, 12.4], "optB88-vdW": [7.7, 10.0, 11.4], "HSE06-D3(BJ)": [7.2, 9.6, 11.0], "spread": [2.1, 1.6, 1.4]}}}, "fastest_reaction_by_r²SCAN+rVV10_at_400_C": {"equation": "O–H* + WCl₅ → O–WCl₄* + HCl", "doubts": ["Some of these results are doubtful; see the notes after them."], "sort": "exchange of its Cl with the face's O–H", "lengths_at_its_top_Å": {"O–H, parting": 2.39, "H–Cl, forming": 1.3, "W–O, forming": 1.86}, "barrier_eV": {"r²SCAN+rVV10": 0.62, "rev-vdW-DF2": 0.63, "optB88-vdW": 0.6, "HSE06-D3(BJ)": 0.64, "spread": "0.04 eV (6%)"}, "reaction_energy_with_the_by_product_in_the_gas_eV": {"r²SCAN+rVV10": -0.64, "rev-vdW-DF2": -0.42, "optB88-vdW": -0.58, "HSE06-D3(BJ)": -0.64, "spread": "0.22 eV (34%)"}, "the_same_with_the_product_settled_to_a_lower_form_which_the_rates_do_not_use_eV": {"r²SCAN+rVV10": -0.91, "rev-vdW-DF2": -0.72, "optB88-vdW": -0.87, "HSE06-D3(BJ)": -0.96, "spread": "0.24 eV (26%)"}, "desorption_barrier_of_the_by_product_eV": "The products lie under 0.1 eV higher apart than where the path ended, which may be a strained state.", "vibrations": "calculated", "log10_prefactor_per_second_at_400_C": 13.7, "notes_on_the_results": {"doubts": ["Another proposed path, which might be lower, came to nothing in DFT.", "Its saddle is very loose, or another motion's."]}}, "log10_rate_of_the_fastest_reaction_per_site_per_second": {"r²SCAN+rVV10": [4.0, 3.4, 2.8], "rev-vdW-DF2": [2.7, 2.1, 1.7], "optB88-vdW": [4.0, 3.3, 2.8], "HSE06-D3(BJ)": [4.0, 3.4, 2.9], "spread": [1.3, 1.3, 1.2]}, "other_reactions": [{"equation": "WCl₅ → WCl₄* + Cl*"}]}}, "co_reactant_on_the_clean_surface": {"W(110)": {"cell": "1.13 nm², 64 atoms before the gas, 3×3 k-points and 510 eV", "doubts": ["Some of these results are doubtful; see the notes after them."], "whole_molecule": {"held_by": "2 bonds between its H and the face's W", "shortest_distances_Å": {"its H to the face's W": 1.87}, "its_most_stretched_bond": "H–H, by 21%", "bader_charge_of_the_bound_molecule_e": -0.18, "binding_energy_eV": {"r²SCAN+rVV10": -0.57, "rev-vdW-DF2": -0.42, "optB88-vdW": -0.35, "spread": "0.22 eV (39%)"}, "vibrations": "calculated", "desorption": {"log10_prefactor_per_second_at_400_C": 14.6, "log10_rate_constant_per_second": {"r²SCAN+rVV10": [9.7, 10.8, 11.5], "rev-vdW-DF2": [11.1, 11.9, 12.4], "optB88-vdW": [11.8, 12.5, 12.8], "spread": [2.1, 1.7, 1.3]}}}, "fastest_reaction_by_r²SCAN+rVV10_at_400_C": {"equation": "H₂ → H* + H*", "doubts": ["Some of these results are doubtful; see the notes after them."], "sort": "scission of its H–H bond", "lengths_at_its_top_Å": {"H–H, parting": 1.04}, "bader_charge_of_the_gas's_atoms_at_its_end_e": -0.98, "barrier_eV": {"r²SCAN+rVV10": 0.03, "rev-vdW-DF2": 0.04, "optB88-vdW": 0.05, "spread": "0.02 eV"}, "top_eV": {"r²SCAN+rVV10": -0.55, "rev-vdW-DF2": -0.38, "optB88-vdW": -0.3, "spread": "0.25 eV (45%)"}, "reaction_energy_eV": {"r²SCAN+rVV10": -1.77, "rev-vdW-DF2": -1.44, "optB88-vdW": -1.34, "spread": "0.43 eV (24%)"}, "vibrations": "calculated", "log10_prefactor_per_second_at_400_C": 13.0, "notes_on_the_results": {"doubts": ["By r²SCAN+rVV10 at 400 °C its H could return within a second, so its rate holds only if that H is carried off."]}}, "log10_rate_of_the_fastest_reaction_per_site_per_second": {"r²SCAN+rVV10": [6.2, 6.2, 6.1], "rev-vdW-DF2": [6.2, 6.1, 6.0], "optB88-vdW": [6.2, 6.0, 5.8], "spread": [0.0, 0.2, 0.3]}, "notes_on_the_results": {"doubts": ["The bound molecule has a bond far longer than in the gas (H–H, by 21%), so it's only loosely called whole."]}}}, "co_reactant_on_what_the_precursor_leaves_at_250_C": {"SiO₂": {"the_fragment": "It's the product of O–H* + WCl₅ → O–WCl₄* + HCl. The fragment is taken as given. By r²SCAN+rVV10 at 250 °C and 10 Pa it forms at 10^4.0 s⁻¹ for each site. That first reaction has doubts of its own. An atom that is called the face's may be the fragment's.", "cell": "1.45 nm², 105 atoms before the gas, 1×1 k-points and 540 eV", "whole_molecule": {"held_by": "no bond or hydrogen bond, going by distances", "shortest_distances_Å": {"its H to the face's Cl": 3.14}, "bader_charge_of_the_bound_molecule_e": 0.0, "binding_energy_eV": {"r²SCAN+rVV10": -0.07, "rev-vdW-DF2": -0.06, "optB88-vdW": -0.09, "HSE06-D3(BJ)": -0.08, "spread": "0.03 eV"}, "vibrations": "calculated", "desorption": {"log10_prefactor_per_second_at_400_C": 12.2, "log10_rate_constant_per_second": {"r²SCAN+rVV10": [12.7, 12.6, 12.5], "rev-vdW-DF2": [12.7, 12.6, 12.6], "optB88-vdW": [12.5, 12.5, 12.4], "HSE06-D3(BJ)": [12.5, 12.5, 12.4], "spread": [0.2, 0.1, 0.2]}}}, "fastest_reaction_by_r²SCAN+rVV10_at_400_C": {"equation": "WCl₄* + H₂ → WHCl₃* + HCl", "doubts": ["Some of these results are doubtful; see the notes after them."], "sort": "transfer of its hydrogen to the fragment's Cl", "lengths_at_its_top_Å": {"H–H, parting": 0.74, "H–Cl, forming": 3.07, "W–H, forming": 4.13}, "barrier_eV": {"r²SCAN+rVV10": 1.04, "rev-vdW-DF2": 0.97, "optB88-vdW": 1.0, "HSE06-D3(BJ)": 0.99, "spread": "0.07 eV (7%)"}, "top_eV": {"r²SCAN+rVV10": 0.97, "rev-vdW-DF2": 0.91, "optB88-vdW": 0.91, "HSE06-D3(BJ)": 0.9, "spread": "0.07 eV (7%)"}, "the_same_with_the_product_settled_to_a_lower_form_which_the_rates_do_not_use_eV": {"r²SCAN+rVV10": 1.07, "rev-vdW-DF2": 1.07, "optB88-vdW": 1.12, "HSE06-D3(BJ)": 0.94, "spread": "0.18 eV (17%)"}, "vibrations": "calculated", "log10_prefactor_per_second_at_400_C": 11.4, "notes_on_the_results": {"doubts": ["Its saddle is very loose, or another motion's."]}}}}, "comparison": {"about": "These are calculated steps on ideal slabs, and no forecast of whether or where a film grows, even where the methods agree. A rule that we built on such steps called 22 of 50 published cases of selective deposition rightly (44%), where always saying “no selectivity” gets 25. What follows comes from the same states as the rates above. The precursor's uptake is how often an empty site gains it for at least a second. Where the bound molecule stays that long, every collision is assumed to count, less any that a calculated saddle before that state turns back. Otherwise it's the collisions times the chance of its likeliest reaction that leaves its central atom there. It has a range where a product can fall back or carry that atom off, or where the whole molecule, if it ignored its neighbours, would fill most sites but leaves within a second, as the further step that uses that state up takes a second or no time. Where r²SCAN+rVV10 has a by-product leave within that second, its calculated exit is the further step, and gives no range.", "log10_of_the_precursor's_uptake_on_W(110)_over_that_on_SiO₂": {"r²SCAN+rVV10": [0.1, 0.7, 1.2], "rev-vdW-DF2": [1.3, 2.0, 2.3], "optB88-vdW": [0.1, 0.7, 1.2], "spread": [1.2, 1.3, 1.1]}, "at_400_C": "By r²SCAN+rVV10, on W(110) the precursor binds by 6.1 eV and stays, and is assumed to be taken up at every collision, which is an upper limit, as any barrier on its way in is left out. On SiO₂ the precursor is taken up by reacting (O–H* + WCl₅ → O–WCl₄* + HCl), at about 10^3 s⁻¹. Its calculated uptake is within tenfold on the two by r²SCAN+rVV10 and optB88-vdW, but at least tenfold faster on W(110) by rev-vdW-DF2. It's over 1 s⁻¹ on both by all 3 methods."}, "run_times": {"about": "Measured hours of all the calculations that this pair draws on, most of which other records share. A card is a GPU.", "programs": ["dft", "dft", "PET-MAD-S 1.6.0", "simple-dftd3 1.7"], "r²SCAN+rVV10": {"core_hours": 606.01}, "rev-vdW-DF2": {"core_hours": 25.08}, "optB88-vdW": {"core_hours": 26.36}, "HSE06-D3(BJ)": {"core_hours": 46.25}, "ωB97M-V": {"core_hours": 5.72}, "searches, and other runs": {"core_hours": 85.8, "card_hours": 0.07}}}